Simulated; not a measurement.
{"formula": "Ru2PtGa4", "space_group": "I4/mmm", "property": "optical response and colour of a metal", "method": {"name": "r²SCAN", "program": "dft", "known_error": "In our tests on 21 metals, its reflectance near 633 nm missed the measured one by 4 percentage points in the median, but by 19 to 28 in copper, TiN and AuAl₂, and in an earlier test by 38 in VN."}, "notes": ["The spectrum is that of independent particles, without local fields or spin–orbit coupling. The free electrons' damping isn't calculated, but taken as 0.1 eV. The transitions between bands are smeared by 0.1 eV, and their lifetimes, which would smooth peaks and dips, are left out.", "A reflectance is a flat surface's at normal incidence, and the colour is that of its mirror reflection in daylight. They and ε are means over polarisations. The film is free-standing and has that mean ε, and the sunlight is AM1.5G. The sphere is far smaller than the wavelength, and a value for a range is a mean over photon energy.", "The lowest plasmon is taken as the first energy at which ε₁ rises through zero with an ε₂ under 2, or under 5 if that zero is sharp. The strongest peak of energy loss can lie far higher. Over 8 eV ε₁ often grazes zero, so the plasmon can be many eV wide, and another zero could have counted. Its energy hasn't been tested against measurement."], "structure": {"cell": {"a": 5.939, "c": 6.036}, "sites": [["Ru", "4c", 0, 0.5, 0], ["Pt", "2a", 0, 0, 0], ["Ga", "8f", 0.25, 0.25, 0.25]], "relaxed_in": "r²SCAN", "starting_structure": "a calculated one from the Alexandria database"}, "values": {"unscreened_plasma_energy_of_free_electrons_eV": 4.31, "least_unscreened_plasma_energy_over_polarisations_eV": 4.16, "polarisation_of_plasmon_and_onset": "none, as they are those of the mean ε", "lowest_plasmon_eV": 18.91, "interband_onset_eV": null, "reflectance_percent": {"450 nm": 46, "550 nm": 47, "633 nm": 54, "650 nm": 56}, "permittivity_at_633_nm": {"ε1": -2.8, "ε2": 14}, "interband_ε2": {"0.5 eV": 96, "0.75 eV": 35, "1 eV": 20, "1.25 eV": 18, "1.5 eV": 28, "2 eV": 14, "3 eV": 13, "5 eV": 7.8}, "plasmonic_quality_−ε1/ε2_at_633_nm": 0.2, "colour_CIELAB": {"L*": 75, "a*": 3, "b*": 2, "C*": 4}, "sunlight_absorbed_by_an_opaque_piece_percent": 43, "daylight_through_a_10_nm_film_percent": 32, "width_of_hyperbolic_range_eV": 0.0, "absorption_of_a_small_sphere_in_water_um2_per_um3": {"400 to 700 nm": 17, "700 to 1350 nm": 5.9}, "mean_interband_ε2_from_800_to_2500_nm": 33}, "ground_state": {"method": "r²SCAN", "program": "dft", "energy_above_hull_meV_per_atom": 93, "magnetic_order": "none"}, "notes_on_the_results": {"notes": ["The free electrons' plasma energy is 4.31 eV (4.4 across c and 4.2 along c). The mean ε₁ first rises through zero at 1.21 eV, but with an ε₂ of 18 that is too damped to count as a plasmon. The lowest zero that is sharp, or has little loss, is the plasmon at 18.91 eV.", "Up to 8 eV, the mean ε₂ of the transitions between bands has local peaks of 102 at 0.4 eV, 28 at 1.5 eV and 11 at 7.0 eV. It is already over 1 at 0.3 eV, the lowest energy that is looked at, so no onset is given. A clear window, in which it stays under 1 just above the plasmon, is looked for only where the plasmon lies under 5 eV.", "At 633 nm, by axis, ε is −6.6 + 15i across c and 4.8 + 13i along c. Depending on the polarisation, it reflects 60% across c and 42% along c, a contrast of 17 points by the unrounded values.", "The absorption of a small sphere of it in water has no strong, clear peak between 0.5 and 5 eV, but rises to 42 μm² per μm³ by 5 eV. The sphere's plasmon needs ε₁ near −3.5 and a small ε₂.", "From 1.49 eV to 3.19 eV, ε₁ is negative for one polarisation and positive for another, and that is the widest of several such stretches. But to count as hyperbolic it has to be larger in size than ε₂ in both, and no such range is 0.05 eV wide. Within that stretch it comes nearest at 1.99 eV, where ε is −5.9 + 14i across c and 5.3 + 13i along c."]}, "run_times": {"this_property": ["r²SCAN single point with independent-particle optics (7 atoms, 576 k-points, 288-point k-mesh for the optics, 101 bands, k·p interpolation between the k-points): 67 s on 4 vCPUs (Intel Xeon)."]}}